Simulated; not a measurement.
{"formula": "C2H12F6N2Si", "space_group": "Pnnm", "property": "band gap under pressure", "method": {"name": "r²SCAN+rVV10, from cells of slightly less and more volume with the shape and atoms relaxed, at 0 K", "program": "dft", "known_error": "In our tests of r²SCAN on nine mostly stiff crystals without moments, the gap's dE/d ln V was on average 1.0 eV from the measured one and its dE/dP 7 meV per GPa, though a soft crystal's error per GPa can be many times that."}, "notes": ["Its molecules, chains or layers are only weakly bound to one another, so the modulus, and any slope per GPa, is rough.", "The remaining notes are on the crystal's structure and ground state.", "In a crystal of molecules, the gap in r²SCAN+rVV10 was typically 35 to 45% narrower than by G₀W₀ in our tests."], "structure": {"cell": {"a": 7.005, "b": 9.361, "c": 6.04}, "sites": [["N", "4g", 0.3409, 0.2971, 0], ["H", "4g", 0.2159, 0.2398, 0], ["H", "4g", 0.3618, 0.7321, 0], ["H", "8h", 0.0054, 0.3645, 0.3532], ["H", "8h", 0.1595, 0.8635, 0.3642], ["Si", "2a", 0, 0, 0], ["C", "4g", 0.4896, 0.7978, 0], ["F", "4g", 0.0354, 0.8206, 0], ["F", "8h", 0.1689, 0.0203, 0.1985]], "relaxed_in": "r²SCAN+rVV10", "starting_structure": "a calculated one from the Materials Project"}, "values": {"gap_slope_with_pressure_meV_per_GPa": 178, "gap_slope_with_log_volume_eV": -3.05, "least_direct_gap_slope_with_log_volume_eV": -3.23, "hydrostatic_bulk_modulus_GPa": 17.1}, "ground_state": {"method": "r²SCAN+rVV10", "program": "dft", "energy_above_hull_meV_per_atom": 49, "band_gap_eV": 7.81, "magnetic_order": "none"}, "notes_on_the_results": {"notes": ["With 2% less and more volume (steps of 0.02 in ln V), and the shape and atoms relaxed, the pressure changes by +0.36 and −0.32 GPa, which is a bulk modulus of 17.1 GPa. Each 1% of volume changes a by 0.27%, b by 0.10% and c by 0.63%.", "The r²SCAN+rVV10 gap changes by +61 meV when squeezed and by −62 meV when stretched, so dE/d ln V is −3.05 eV and dE/dP is 178.5 meV per GPa.", "The least direct gap changes by +64 meV when squeezed and by −65 meV when stretched, so its dE/d ln V is −3.23 eV and its dE/dP is 188.8 meV per GPa."]}, "run_times": {"this_property": ["r²SCAN+rVV10 relaxation in a fixed cell, 8 runs (46 atoms, 96 k-points): from 13 s (1 step) to 25 s (6 steps) on 16 vCPUs (AMD EPYC), summing to 2.3 min.", "r²SCAN+rVV10 single point with band energies, 3 runs (46 atoms, 24 k-points): from 8 s (bands at 29 k-points) to 12 s (bands at 33 k-points) on 16 vCPUs (AMD EPYC), summing to 29 s.", "Together these used 45 vCPU-minutes."]}}